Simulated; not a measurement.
{"formula": "Se2F", "space_group": "P1", "property": "Bader charges", "method": {"name": "r²SCAN+rVV10, with Bader's analysis of the density", "program": "our DFT code", "known_error": "In our tests on over 100 crystals, our DFT code's and VASP's mean charges of an element differed by 0.01 e in the median, and by about 0.3 e at most, in perchlorates, where our DFT code's match a calculation with all the electrons."}, "notes": ["Sites are numbered by element in the order of the structure's list, and are given only where an element's atoms differ by 0.05 e or more.", "A Bader charge is not an oxidation state: in a salt it's usually smaller, and in an alloy it also counts how the atoms share the space.", "Our own script averages the atoms' charges, and gives any maximum of the density on a bond between two like atoms of a non-metal or metalloid to those atoms."], "caution": "The crystal's structure or ground state is in some doubt; see the notes after the results.", "structure": {"cell": {"a": 3.466, "b": 5.676, "c": 7.127, "alpha": 107.81, "beta": 100.26, "gamma": 106.79}, "sites": [["Se", "1a", 0, 0, 0], ["Se", "1a", 0.311, 0.3367, 0.3917], ["Se", "1a", 0.3323, 0.7014, 0.0279], ["Se", "1a", 0.6788, 0.1078, 0.5139], ["F", "1a", 0.2395, 0.9, 0.5987], ["F", "1a", 0.7956, 0.4401, 0.0642]], "relaxed_in": "r²SCAN+rVV10", "starting_structure": "a calculated one from the Alexandria database"}, "values": {"mean_charges_e": {"Se": 0.34, "F": -0.68}, "charges_of_unlike_sites_e": {"Se1": 0.2, "Se2": 0.1, "Se3": 0.48, "Se4": 0.58}, "mean_basin_volumes_Å3": {"Se": 23.3, "F": 14.6}}, "ground_state": {"method": "r²SCAN+rVV10", "program": "our DFT code", "energy_above_hull_meV_per_atom": 129, "magnetic_order": "none"}, "notes_on_the_results": {"notes": ["The remaining notes are on the crystal's structure and ground state.", "The crystal's relaxation moved far from the starting structure.", "At its size, the gap in r²SCAN+rVV10 is typically 20 to 40% too narrow, by our tests, and can be under half the real one."]}, "run_times": {"this_property": ["Our DFT code, r²SCAN+rVV10 single point with Bader charges (6 atoms, 378 k-points): 21 s on 16 vCPUs (Intel Xeon)."]}}